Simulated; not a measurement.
{"formula": "Ni3Sn2S2", "space_group": "R-3m", "property": "orbital make-up of the electronic states", "method": {"name": "r²SCAN, with Löwdin's projections of the states", "program": "our DFT code", "known_error": "In our tests on 61 crystals, our DFT code and VASP agreed within 0.05 eV on a centre and 1 point on a share nine times in ten, but another choice of orbitals often changes a share by 10 to 60% of itself, and typically moves a centre by 0.1 eV, or by 0.3 for an early metal's d and 0.7 for a metal's p."}, "notes": ["Our DFT code projects the states on free atoms' orbitals, made orthogonal by Löwdin's method, and our own script averages over energy, so counts and shares are approximate.", "A shell's centre is the mean energy of the middle 80% of its filled states, over all its element's atoms, and its marks are the means around their 10% and 90% points. Its count includes its share of the bonds, so a formally empty shell has one too.", "Energies are from the Fermi level, and states are counted down to −12 eV, or −17 for Sn 5s, Sn 5p and S 3p. A shell may have gaps between its marks, so its centre is a mean and needn't be a level. Weight in a distant band can pull a mark far out, and the centre too.", "Densities of states are of both spins, and are converged to about 5%, except beside narrow peaks and in dips. Those at the Fermi level are averaged over about 0.1 eV, so beside a steep edge they take in its tail.", "The rest of the states lies in shells that aren't named, such as most elements' outer s, or in no orbital, as between the atoms. Most metals' empty p shells aren't projected on, so their neighbours' counts and shares take in part of that weight.", "These states are calculated without spin–orbit coupling, which would split Sn 5p."], "structure": {"cell": {"a": 5.503, "c": 13.048}, "sites": [["Ni", "9d", 0.5, 0, 0.5], ["Sn", "3a", 0, 0, 0], ["Sn", "3b", 0, 0, 0.5], ["S", "6c", 0, 0, 0.2794]], "relaxed_in": "r²SCAN", "starting_structure": "a measured one from the Crystallography Open Database"}, "values": {"filled_shells": {"Ni 3d": {"electrons_per_atom": 8.9, "centre_eV": -2.2, "lower_mark_eV": -4.3, "upper_mark_eV": -0.9}, "Sn 5s": {"electrons_per_atom": 1.7, "centre_eV": -7.39, "lower_mark_eV": -9.2, "upper_mark_eV": -2.0}, "Sn 5p": {"electrons_per_atom": 2.4, "centre_eV": -3.91, "lower_mark_eV": -8.7, "upper_mark_eV": -1.3}, "S 3p": {"electrons_per_atom": 4.6, "centre_eV": -4.73, "lower_mark_eV": -7.4, "upper_mark_eV": -1.4}}, "states_at_the_fermi_level_per_eV_per_atom": 0.4, "mean_states_per_eV_per_atom_in_ranges_from_the_fermi_level": {"−1.5 to 0 eV": 0.8, "−0.3 to 0 eV": 0.7, "0 to 0.3 eV": 0.31, "0 to 1.5 eV": 0.34}, "shares_at_the_fermi_level_percent": {"Ni 3d": 53, "S 3p": 19, "Sn 5s": 11, "Sn 5p": 11, "the rest": 6}, "states_at_the_fermi_level_per_eV_per_atom_of_its_element": {"Ni 3d": 0.5, "Sn 5s": 0.16, "Sn 5p": 0.15, "S 3p": 0.27}}, "ground_state": {"method": "r²SCAN", "program": "our DFT code", "energy_above_hull_meV_per_atom": 0, "magnetic_order": "none"}, "notes_on_the_results": {"notes": ["Within 1.5 eV of the Fermi level the density of states, per eV and atom and averaged over about 0.1 eV, is highest (2.21) at −1.45 eV. It stays above half of that from −2.38 to −1.23 eV. Within 1.5 eV of the Fermi level it is lowest (0.17) at −0.95 eV."]}, "run_times": {"this_property": ["Our DFT code, r²SCAN single point with density of states (7 atoms, 8×8×8 k-mesh, 15×15×15 k-mesh for the density of states): 17 s on 16 vCPUs (AMD EPYC)."]}}